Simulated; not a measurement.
{"series": "Capture at the levels of B_Ga–Li_Ga in wurtzite GaN", "what_changes": "the charge", "about": "These values are gathered from the members' own records, and the series may have further members that aren't given here. A pair of members is compared in the methods that have both. The methods disagree on it if two put it in opposite orders, each by more than any stated margin, and it's otherwise too close to tell if one is within that margin. Signs are counted likewise. A percentage is null where the mean size is within the margin. Agreement between methods doesn't show that they're right.", "quantities": [{"quantity": "the level above the valence band, in eV", "methods_and_checks": ["DFT, in supercells of 120 to 224 sites, with the screened hybrid HSE06, r²SCAN with 1/ε∞ of exact exchange (DD-r²SCAN), the middle-range hybrid HISS and plain r²SCAN. Each has its own band edges and its own curves, along the line between the two charges' minima. A small v is a vacancy. HSE06's levels passed their lab check, missing 55 measured ones, mostly in Si, Ge and GaN, by 0.13 eV on average (10% of the gap), while HISS's and r²SCAN's failed it. HSE06's differences within a host missed by 0.14 eV, nearly their own mean size, its only three in oxides were about 0.4 eV too shallow, and no gate oxide or silicon nitride was checked."], "members": [{"member": "(0/-1)", "note": "Its own record has further notes. It's outside the gap in r²SCAN.", "HSE06": 0.71, "DD-r²SCAN": 0.71, "HISS": 1.02, "r²SCAN": -0.07}, {"member": "(-1/-2)", "HSE06": 1.39, "DD-r²SCAN": 1.68, "HISS": 1.84, "r²SCAN": 0.88}], "agreement": {"margin": 0.03, "all methods": {"on_each_pair's_order": {"disagree": 0}}, "DD-r²SCAN against HSE06": {"on_each_member's_sign": {"disagree": 0}, "on_each_pair's_order": {"disagree": 0}, "mean_difference": 0.145, "mean_absolute_difference_as_percent_of_the_mean_size": 13.8, "mean_absolute_difference_in_changes_between_members_as_percent_of_their_mean_size": 42.6}, "HISS against HSE06": {"on_each_member's_sign": {"disagree": 0}, "on_each_pair's_order": {"disagree": 0}, "mean_absolute_difference_as_percent_of_the_mean_size": 36.2, "mean_absolute_difference_in_changes_between_members_as_percent_of_their_mean_size": 20.6}, "r²SCAN against HSE06": {"on_each_pair's_order": {"disagree": 0}, "mean_difference": -0.645, "mean_absolute_difference_as_percent_of_the_mean_size": 61.4, "mean_absolute_difference_in_changes_between_members_as_percent_of_their_mean_size": 39.7}}}, {"quantity": "the mean of the two charges' relaxation energies, in eV", "methods_and_checks": ["DFT, in supercells of 120 to 224 sites, with the screened hybrid HSE06, r²SCAN with 1/ε∞ of exact exchange (DD-r²SCAN), the middle-range hybrid HISS and plain r²SCAN. Each has its own band edges and its own curves, along the line between the two charges' minima. A small v is a vacancy. These missed their lab check: 20 in HSE06, mostly in GaN, were too large by 0.17 eV on average (53% of their mean), as an offset and not a factor, though changes within a host were good to 28%."], "members": [{"member": "(0/-1)", "note": "Its own record has further notes. DD-r²SCAN's and r²SCAN's rest on an extended curve. In HSE06 and HISS the relaxation energy of B_Ga–Li_Ga(-1) is from a calculated point that the curves leave out, where the carrier has partly spread. In r²SCAN the relaxation energy of B_Ga–Li_Ga(0) is from a calculated point that the curves leave out, where the carrier has partly spread.", "HSE06": 2.11, "DD-r²SCAN": 2.29, "HISS": 2.6, "r²SCAN": 1.71}, {"member": "(-1/-2)", "note": "r²SCAN's rests on an extended curve.", "HSE06": 0.78, "DD-r²SCAN": 0.83, "HISS": 0.94, "r²SCAN": 0.57}], "agreement": {"margin": 0.03, "all methods": {"on_each_member's_sign": {"disagree": 0}, "on_each_pair's_order": {"disagree": 0}}, "DD-r²SCAN against HSE06": {"on_each_member's_sign": {"disagree": 0}, "on_each_pair's_order": {"disagree": 0}, "mean_difference": 0.115, "mean_absolute_difference_as_percent_of_the_mean_size": 8.0, "mean_absolute_difference_in_changes_between_members_as_percent_of_their_mean_size": 9.8}, "HISS against HSE06": {"on_each_member's_sign": {"disagree": 0}, "on_each_pair's_order": {"disagree": 0}, "mean_difference": 0.325, "mean_absolute_difference_as_percent_of_the_mean_size": 22.5, "mean_absolute_difference_in_changes_between_members_as_percent_of_their_mean_size": 24.8}, "r²SCAN against HSE06": {"on_each_member's_sign": {"disagree": 0}, "on_each_pair's_order": {"disagree": 0}, "mean_difference": -0.305, "mean_absolute_difference_as_percent_of_the_mean_size": 21.1, "mean_absolute_difference_in_changes_between_members_as_percent_of_their_mean_size": 14.3}}}, {"quantity": "the classical barrier to capturing an electron, in eV, where the level is in the gap and the curves give one under 2.5", "methods_and_checks": ["DFT, in supercells of 120 to 224 sites, with the screened hybrid HSE06, r²SCAN with 1/ε∞ of exact exchange (DD-r²SCAN), the middle-range hybrid HISS and plain r²SCAN. Each has its own band edges and its own curves, along the line between the two charges' minima. A small v is a vacancy. These missed their lab check: half of 16 in HSE06 were 0.12 to 2.3 eV where the measured activation energy is under 0.09, so a high one doesn't show that the real capture is slow."], "members": [{"member": "(0/-1)", "note": "Its own record has further notes. HSE06's, DD-r²SCAN's and HISS's rest on an extended curve.", "DD-r²SCAN": 0.04}, {"member": "(-1/-2)"}]}, {"quantity": "the classical barrier to capturing a hole, in eV, where the level is in the gap and the curves give one under 2.5", "methods_and_checks": ["DFT, in supercells of 120 to 224 sites, with the screened hybrid HSE06, r²SCAN with 1/ε∞ of exact exchange (DD-r²SCAN), the middle-range hybrid HISS and plain r²SCAN. Each has its own band edges and its own curves, along the line between the two charges' minima. A small v is a vacancy. These missed their lab check: half of 16 in HSE06 were 0.12 to 2.3 eV where the measured activation energy is under 0.09, so a high one doesn't show that the real capture is slow."], "members": [{"member": "(0/-1)", "note": "Its own record has further notes."}, {"member": "(-1/-2)", "note": "HSE06's is 0.2 to 0.3, by where the extension begins. DD-r²SCAN's, HISS's and r²SCAN's rest on an extended curve."}]}]}